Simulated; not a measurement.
{"formula": "Sr2Mg3Ga2", "space_group": "C2/m", "property": "relaxed structure and formation energy", "method": {"name": "r²SCAN", "program": "dft", "known_error": "On alloys and other crystals with few anions or none in our tests, it missed measured formation enthalpies by 0.05 eV per atom and volumes by 1.5% on average. Its competing phases and elements may have used any of our builds. Put on one zero, their energies agreed within 0.13 meV per atom in nine of ten, but about one magnetic run in fifty ended in another state."}, "notes": ["A learned potential took the relaxation's first steps, and DFT finished it. No distortion of lower symmetry was looked for, except any that an order of spins or orbitals brings, so the crystal may be unstable against one.", "The hull is built from a list of measured and predicted phases of these elements, in the same method. Most of those were relaxed by a learned potential and then loosely by DFT, which in a few left the potential's cell as it was.", "The states at the Fermi level are averaged over about 0.1 eV.", "A label such as Mg1 counts that element's sites, in the structure's order.", "The formation energy is relative to fcc Sr (ferromagnetic in r²SCAN, unlike the real metal; the moments lower that metal by about 8 meV per Sr atom), hcp Mg and α-Ga.", "Our list of phases has no other structure of this formula, so none was compared."], "structure": {"cell": {"a": 11.74, "b": 4.594, "c": 7.797, "beta": 115.43}, "sites": [["Sr", "4i", 0.3589, 0, 0.223], ["Mg", "2a", 0, 0, 0], ["Mg", "4i", 0.1359, 0, 0.4296], ["Ga", "4i", 0.3557, 0, 0.7846]], "relaxed_in": "r²SCAN", "before_relaxation": {"source": "a calculated one from the Alexandria database", "space_group": "C2/m", "cell": {"a": 11.716, "b": 4.617, "c": 7.9, "beta": 116.12}, "sites": [["Sr", "4i", 0.3586, 0, 0.2241], ["Mg", "2a", 0, 0, 0], ["Mg", "4i", 0.1327, 0, 0.4297], ["Ga", "4i", 0.3552, 0, 0.7903]]}}, "values": {"formation_energy_eV_per_atom": -0.278, "energy_above_hull_meV_per_atom": 52, "cohesive_energy_eV_per_atom": 2.34, "band_gap_eV": 0.0, "states_at_fermi_level_per_eV_per_atom": 0.5, "unenhanced_sommerfeld_coefficient_mJ_per_K2_per_mol_of_atoms": 1.18, "density_g_per_cm3": 3.39, "volume_Å3_per_atom": 27.12, "magnetic_order": "none", "dimensions_of_bonding": 3, "is_polar": false, "nearest_neighbours_Å": {"Mg–Ga": 2.86, "Sr–Ga": 3.38}, "neighbours": {"Sr": "4 Ga (1 at 3.38, 2 at 3.39 and 1 at 3.40 Å), 8 Mg at 3.53 to 3.81 Å and 3 Sr (2 at 4.03 and 1 at 4.17 Å)", "Mg1": "4 Ga at 2.92 Å, 2 Mg at 3.03 Å and 6 Sr (4 at 3.68 and 2 at 3.81 Å) [icosahedron]", "Mg2": "3 Ga (1 at 2.86 and 2 at 2.87 Å), 3 Mg (1 at 3.03 and 2 at 3.34 Å) and 5 Sr (2 at 3.53, 1 at 3.62 and 2 at 3.73 Å)", "Ga": "5 Mg (1 at 2.86, 2 at 2.87 and 2 at 2.92 Å) and 4 Sr (1 at 3.38, 2 at 3.39 and 1 at 3.40 Å)"}, "shortest_distances_of_other_pairs_Å": {"Ga–Ga": 3.6}, "lowest_mixture_of_other_formulas": [{"formula": "SrMgGa", "space_group": "P4/nmm", "share_of_atoms": 0.756, "formation_energy_eV_per_atom": -0.382, "structure_is_from": "Alexandria"}, {"formula": "Sr2Mg17", "space_group": "P6_3/mmc", "share_of_atoms": 0.16, "formation_energy_eV_per_atom": -0.053, "structure_is_from": "the Materials Project"}, {"formula": "SrMg2Ga2", "space_group": "I4/mmm", "share_of_atoms": 0.084, "formation_energy_eV_per_atom": -0.39, "structure_is_from": "OQMD"}], "energy_above_that_mixture_meV_per_atom": 52}, "notes_on_the_results": {"notes": ["The relaxed crystal is itself among the listed phases, one from Alexandria.", "No moments survive from a start with parallel spins."]}, "run_times": {"relaxation_and_ground_state": ["The learned potential PET-MAD, first guess at the structure, which DFT may not use (7 atoms): 11 s on 4 vCPUs (AMD EPYC).", "r²SCAN single point, 3 runs (7 atoms): from 9 s (200 k-points, light settings) to 16 s (200 k-points, spin-polarised, light settings) on 4 vCPUs (AMD EPYC), summing to 41 s.", "r²SCAN single point (7 atoms, 525 k-points): 7 s on 16 vCPUs (AMD EPYC).", "r²SCAN relaxation (7 atoms, 240 k-points, 6 steps): 11 s on 16 vCPUs (AMD EPYC).", "r²SCAN single point with band energies (7 atoms, 240 k-points, bands at 314 k-points): 13 s on 16 vCPUs (AMD EPYC).", "Together these used 12 vCPU-minutes."]}}